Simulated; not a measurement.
{"material": "amorphous Zn₆₁Hf₂₄Mg₁₅ oxide", "family": "amorphous oxide semiconductors", "design": {"base": "Zn", "second": "Hf", "second_percent": 24, "third": "Mg", "third_percent": 15, "fourth": null, "fourth_percent": 0}, "nominal_atomic_percent": {"Hf": 10.71, "Mg": 6.7, "O": 55.36, "Zn": 27.23}, "method": "One cell of this glass, which learned potentials quenched from the melt and DFT then relaxed. One cell's values scatter about the glass's. Springs kept the hot anions from pairing. So fast a quench leaves more disorder than a real glass has, and the composition may really crystallise or unmix. VASP then calculated the cells in r²SCAN+rVV10 at one k-point, without spin. A cell counts as relaxed if no force is over 0.15 eV/Å. A learned potential proposes how the ions follow a strain or a field, and directions in which it slides are pinned. That can leave one cell's modulus a fifth too high. The moduli are Voigt's averages, an upper bound. Neighbours are counted within 1.32 times the cation's usual distance to its three nearest anions, and their means are over the cations. The mean bond length averages each kind of bond's median. The formation energy is from the elements' crystals and molecules, whose runs had their own cutoff and k-meshes, with no correction. The electrons' responses are plain r²SCAN's. The spectrum is of independent electrons on a finer mesh, with the empty bands raised by HSE06's shift. Tauc's line is fitted where α is 30,000 to 200,000 per cm, and no gap is given where it ends well below the cells' lowest transitions. The index is at 633 nm, from ε∞ in a finite field, with that spectrum's dispersion.", "check_against_measurements": {"summary": "Against measurements on dense films and bulk glasses of oxides and oxynitrides, this method's mean error, and its root-mean-square error in a change, were: density 1% low and 5% (45 cases); Young's modulus 18% low and 21% (29 cases); index 1% high and 3% (34 cases); dielectric constant κ 3% low and 37% (76 cases); Tauc gap 13% low and 23% (31 cases, and 1 with no value). Over amorphous materials of all sorts, they were 1% high and 2% for 50 bond lengths, and 1% high and 13% for 53 coordination numbers. No formation energy or thermal conductivity was compared.", "properties": {"density": {"bar": "met", "least_change_taken_as_resolved": "12%"}, "Young's modulus": {"bar": "missed, with an error in a change of 21% (23% among films), against a bar of 11% and 64% for predicting no change", "least_change_taken_as_resolved": "26%"}, "refractive index": {"bar": "missed, with an error in a change of 4.1% among films, against a bar of 3.5% and 19% for predicting no change", "least_change_taken_as_resolved": "7%"}, "dielectric constant κ": {"bar": "missed, with an error in a change of 37% (45% among films), against a bar of 15% and 90% for predicting no change", "least_change_taken_as_resolved": "57%"}, "mean bond length": {"bar": "missed, with an error in a change of 2.7% among films, against a bar of 2% and 22% for predicting no change", "least_change_taken_as_resolved": "4%"}, "mean coordination number": {"bar": "missed, with an error in a change of 13% (15% among films), against a bar of 10% and 69% for predicting no change", "least_change_taken_as_resolved": "17%"}}}, "atoms_in_the_cell": {"Hf": 11, "Mg": 7, "O": 57, "Zn": 28}, "density_g_per_cm3": 6.267, "youngs_modulus_gpa": 85.061, "mean_coordination": 4.609, "mean_bond_length_angstrom": 2.018, "formation_energy_ev_per_atom": -2.364, "static_dielectric_constant": 13.857, "refractive_index": 1.967, "bulk_modulus_gpa": 94.615, "shear_modulus_gpa": 31.5, "electronic_dielectric_constant": 3.733, "hse06_gap_between_levels_at_gamma_ev": 3.391, "failures": [], "structure_from_the_learned_potential": {"cubic_cell_side_angstrom": 10.925, "positions_angstrom": {"Hf": [[1.737, 10.33, 10.577], [10.484, 7.22, 0.274], [7.706, 6.56, 4.459], [3.637, 2.213, 8.204], [4.575, 0.912, 10.667], [10.924, 2.265, 8.703], [8.468, 4.341, 9.921], [7.612, 1.275, 9.736], [3.171, 3.49, 1.016], [10.623, 7.75, 4.994], [6.844, 0.832, 6.791]], "Mg": [[0.871, 2.125, 2.68], [10.215, 0.994, 0.628], [1.322, 5.511, 6.336], [4.912, 5.946, 3.131], [7.076, 9.547, 4.685], [5.064, 8.375, 6.527], [2.621, 7.306, 9.088]], "O": [[6.675, 8.377, 10.528], [4.843, 3.737, 7.39], [6.983, 3.082, 10.486], [6.851, 6.209, 2.737], [0.397, 0.667, 9.853], [7.615, 5.369, 8.355], [5.691, 10.21, 6.121], [8.27, 0.084, 5.51], [1.537, 3.805, 10.756], [1.808, 2.994, 8.13], [1.589, 6.68, 4.786], [3.207, 1.669, 6.131], [0.889, 6.207, 1.73], [8.72, 8.331, 4.625], [6.722, 2.933, 2.391], [2.478, 5.789, 7.823], [6.207, 7.669, 5.125], [9.35, 0.138, 2.438], [5.108, 4.584, 4.521], [10.621, 6.589, 6.774], [8.728, 2.745, 4.261], [3.212, 8.996, 6.082], [8.749, 10.792, 10.785], [3.786, 10.068, 0.515], [4.387, 4.923, 1.493], [9.557, 5.345, 0.343], [0.576, 1.077, 4.263], [0.717, 3.977, 5.306], [8.991, 8.196, 1.448], [3.562, 7.239, 10.719], [3.064, 0.538, 9.279], [10.282, 2.763, 1.694], [1.977, 3.687, 2.643], [6.397, 0.527, 0.368], [5.595, 1.076, 8.693], [4.019, 2.86, 10.106], [3.385, 10.323, 3.711], [0.666, 8.973, 3.698], [7.777, 2.372, 7.841], [6.973, 5.636, 10.844], [10.839, 9.173, 6.621], [9.397, 7.826, 9.544], [1.256, 0.568, 1.431], [0.666, 8.92, 0.665], [6.332, 10.211, 2.856], [4.157, 1.787, 1.55], [1.689, 9.053, 8.917], [0.83, 6.644, 9.733], [4.995, 7.211, 8.102], [9.359, 2.372, 10.085], [6.006, 2.034, 5.446], [10.704, 1.324, 7.027], [10.208, 4.254, 8.546], [8.05, 10.657, 8.22], [3.815, 7.616, 2.797], [9.801, 6.034, 4.14], [7.896, 4.929, 5.737]], "Zn": [[1.192, 5.253, 3.522], [7.826, 10.141, 1.49], [4.323, 3.125, 5.374], [2.696, 8.259, 4.295], [8.572, 2.774, 2.306], [10.363, 9.408, 2.244], [8.227, 9.288, 9.652], [6.114, 4.205, 0.945], [6.798, 3.472, 4.352], [4.542, 9.462, 2.455], [3.961, 10.865, 5.447], [9.784, 4.174, 4.855], [1.757, 9.519, 7.087], [1.268, 4.848, 9.147], [0.18, 4.394, 1.043], [1.603, 10.67, 3.205], [7.466, 7.069, 1.101], [9.617, 10.637, 6.941], [4.343, 5.516, 7.627], [10.845, 7.861, 8.303], [6.43, 6.726, 9.307], [9.209, 5.461, 7.276], [1.18, 2.118, 5.785], [4.85, 8.545, 10.778], [9.518, 0.905, 4.25], [5.913, 1.17, 2.347], [2.617, 6.95, 1.363], [6.811, 3.921, 7.182]]}}, "structure_relaxed_by_dft": {"cubic_cell_side_angstrom": 10.891, "positions_angstrom": {"Hf": [[1.753, 10.284, 10.607], [10.451, 7.166, 0.27], [7.675, 6.554, 4.445], [3.649, 2.223, 8.127], [4.582, 0.929, 10.589], [0.147, 2.32, 8.869], [8.436, 4.314, 9.882], [7.626, 1.248, 9.698], [3.091, 3.432, 0.942], [10.598, 7.745, 5.003], [6.832, 0.846, 6.762]], "Mg": [[0.826, 2.117, 2.74], [10.178, 0.954, 0.69], [1.33, 5.469, 6.299], [4.849, 5.892, 3.056], [7.069, 9.521, 4.685], [5.043, 8.381, 6.549], [2.658, 7.333, 9.028]], "O": [[6.688, 8.354, 10.514], [4.85, 3.747, 7.346], [6.935, 3.049, 10.416], [6.789, 6.202, 2.737], [0.402, 0.65, 9.931], [7.586, 5.364, 8.317], [5.691, 10.185, 6.117], [8.273, 0.084, 5.52], [1.382, 3.568, 10.58], [1.864, 3.096, 7.996], [1.587, 6.666, 4.77], [3.197, 1.65, 6.098], [0.867, 6.158, 1.692], [8.704, 8.319, 4.571], [6.642, 2.931, 2.369], [2.496, 5.84, 7.758], [6.21, 7.66, 5.173], [9.321, 0.094, 2.435], [5.04, 4.576, 4.472], [10.611, 6.561, 6.758], [8.683, 2.73, 4.218], [3.192, 8.998, 6.118], [8.752, 10.737, 10.744], [3.8, 10.054, 0.497], [4.29, 4.879, 1.426], [9.513, 5.303, 0.36], [0.562, 1.058, 4.317], [0.717, 3.958, 5.237], [8.965, 8.153, 1.419], [3.543, 7.252, 10.687], [3.032, 0.575, 9.24], [10.219, 2.715, 1.709], [1.875, 3.7, 2.536], [6.391, 0.517, 0.368], [5.577, 1.075, 8.643], [4.005, 2.886, 10.035], [3.4, 10.267, 3.707], [0.683, 8.945, 3.706], [7.77, 2.374, 7.811], [6.937, 5.59, 10.809], [10.805, 9.16, 6.608], [9.368, 7.735, 9.483], [1.283, 0.573, 1.483], [0.704, 8.847, 0.707], [6.313, 10.171, 2.853], [4.12, 1.795, 1.514], [1.664, 9.054, 8.912], [0.877, 6.628, 9.722], [4.969, 7.232, 8.13], [9.334, 2.366, 10.072], [5.972, 2.018, 5.395], [10.824, 1.29, 7.199], [10.181, 4.25, 8.543], [8.014, 10.617, 8.197], [3.796, 7.581, 2.788], [9.771, 6.019, 4.122], [7.848, 4.907, 5.695]], "Zn": [[1.133, 5.259, 3.5], [7.783, 10.076, 1.463], [4.289, 3.11, 5.332], [2.715, 8.238, 4.319], [8.491, 2.781, 2.261], [10.322, 9.327, 2.27], [8.246, 9.236, 9.608], [6.014, 4.151, 0.87], [6.757, 3.476, 4.321], [4.533, 9.409, 2.427], [3.97, 10.837, 5.432], [9.735, 4.155, 4.825], [1.737, 9.628, 7.099], [1.311, 4.873, 9.084], [0.175, 4.324, 1.032], [1.607, 10.634, 3.25], [7.447, 7.012, 1.102], [9.63, 10.67, 6.967], [4.351, 5.527, 7.581], [10.857, 7.856, 8.279], [6.442, 6.712, 9.28], [9.193, 5.449, 7.262], [1.147, 2.116, 5.851], [4.862, 8.521, 10.708], [9.468, 0.89, 4.224], [5.869, 1.154, 2.348], [2.563, 6.988, 1.351], [6.804, 3.921, 7.15]]}}, "run_times": ["melt and quench on the learned potential PET-MAD-S 1.6 (with VASP's single points, to correct its pressure), 6 runs (98 to 103 atoms): 2,176 to 4,044 s each on 16 vCPUs (AMD EPYC, Intel Xeon).", "r²SCAN+rVV10 relaxation in VASP, 6 runs (98 to 103 atoms): 553 to 2,120 s each on 16 vCPUs (AMD EPYC, Intel Xeon).", "r²SCAN response to a field in VASP, 4 runs (99 to 103 atoms): 1,859 to 2,224 s each on 16 vCPUs (AMD EPYC).", "r²SCAN+rVV10 force constants in VASP, 4 runs (99 to 103 atoms): 1,534 to 2,484 s each on 16 vCPUs (AMD EPYC, Intel Xeon).", "r²SCAN+rVV10 elastic constants in VASP, 6 runs (98 to 103 atoms): 1,840 to 3,069 s each on 16 vCPUs (AMD EPYC, Intel Xeon).", "HSE06 levels in VASP, 4 runs (99 to 103 atoms): 292 to 452 s each on 16 vCPUs (AMD EPYC, Intel Xeon).", "r²SCAN optical spectrum in VASP, 4 runs (99 to 103 atoms): 1,165 to 3,802 s each on 16 vCPUs (AMD EPYC, Intel Xeon)."]}